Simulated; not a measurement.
{"formula": "BaMgTe2", "space_group": "Pnma", "property": "refractive index and optical absorption", "method": {"name": "r²SCAN+rVV10 by independent particles, moved to HSE06's gap, without excitons, local fields, phonons or spin–orbit coupling", "program": "dft", "known_error": "In our tests on 54 crystals with direct gaps over 1.2 eV, it missed the refractive index measured below the gap by 3% on average, while Abbe numbers were about a quarter too high, and absorption near the edge was often only half the measured."}, "notes": ["If p, d or f levels of Te form a band edge, spin–orbit coupling mixes them, which can brighten a weak or forbidden transition, though not one that parity forbids, and can shrink the spread between polarisations.", "The onsets share the error of HSE06's gap. In our tests on 150 semiconductors to which it gave 1 to 4 eV, HSE06 missed the measured gap by 0.3 eV on average, and was up to about 1 eV too narrow in ionic ones.", "The remaining notes are on the crystal's structure and ground state.", "The gap in r²SCAN+rVV10 is typically 20 to 30% too narrow, by our tests.", "With spin–orbit coupling a gap in r²SCAN+rVV10 is usually too narrow, so it needn't be nearer the real one than the gap without."], "caution": "Some of these results are doubtful; see the notes after them.", "structure": {"cell": {"a": 8.009, "b": 4.632, "c": 14.987}, "sites": [["Ba", "4c", 0.1248, 0.25, 0.1408], ["Mg", "4c", 0.4112, 0.25, 0.8927], ["Te", "4c", 0.1259, 0.25, 0.7535], ["Te", "4c", 0.2201, 0.25, 0.4765]], "relaxed_in": "r²SCAN+rVV10", "starting_structure": "a calculated one from the Alexandria database"}, "values": {"refractive_index_at_long_wavelengths": 2.49, "electronic_permittivity": 6.22, "refractive_index_at_589_nm": 2.71, "refractive_index_at_589_nm_by_polarisation": {"along a": 2.77, "along b": 2.66, "along c": 2.7}, "birefringence_at_long_wavelengths": 0.06, "birefringence_at_589_nm": 0.114, "abbe_number": null, "onset_of_direct_absorption_at_1_per_μm_eV": 2.73, "onset_above_band_gap_eV": 0.78, "onset_of_direct_absorption_at_10_per_μm_eV": 3.25, "direct_absorption_at_589_nm_per_μm": 0.11, "efficiency_of_an_ideal_solar_cell_0.5_μm_thick_by_direct_absorption_percent": 7.6}, "ground_state": {"method": "r²SCAN+rVV10", "program": "dft", "energy_above_hull_meV_per_atom": 37, "magnetic_order": "none"}, "notes_on_the_results": {"notes": ["Every transition is moved up by 0.36 eV, which makes the least direct gap 1.95 eV, as in HSE06. That is also its band gap.", "The transition across r²SCAN+rVV10's least direct gap, at Γ, is weak: its Kane energy 2|p|²/m is 0.12 eV, as a mean over polarisations (0.35 along a, 0.00 along b and 0.00 along c). That is summed over the 2 transitions within about 0.03 eV of the lowest. The first transition at that point whose mean Kane energy is 1 eV or more lies 0.99 eV higher.", "Direct absorption that is under 1 per μm, but can still matter in a thick piece, begins at the least direct gap of 1.95 eV.", "Some polarisation reaches 1 per μm at 2.66 eV, and at 2.96 eV all of them do, a spread of 0.31 eV. By axis, it is first reached at 2.66 eV along a, 2.96 eV along b and 2.96 eV along c.", "Up to 9 eV, the mean ε₂, smoothed, has a peak of 12 at 5.3 eV.", "Light of 589 nm lies above the direct gap, so the index there is the real part of a complex one, which we haven't tested and which can change fast with the wavelength. The mean index rises by 0.2073 from 656 to 486 nm, for an Abbe number of 8.3, which doesn't count, since the crystal absorbs at or near those wavelengths.", "Sunlight (AM1.5G) offers 15.7 mA/cm² above the band gap of 1.95 eV, of which a film 500 nm thick on a mirror, with no reflection at its front, absorbs 5.1. With only the radiative loss of a perfect absorber with that gap, a film's efficiency would be 7.6%.", "Spin–orbit coupling, which is left out, narrows the least direct gap by 0.14 eV, and may move the onsets by as much."]}, "run_times": {"this_property": ["HSE06 single point with band energies (16 atoms, 30 k-points, bands at 2 k-points): 23 s on 32 vCPUs (AMD EPYC).", "r²SCAN+rVV10 single point with independent-particle optics, 2 runs (16 atoms, 30 k-points): 64 s (1 k-point for the optics, 53 empty bands) and 15 min (115 empty bands) on 4 vCPUs (AMD EPYC).", "Together these used 78 vCPU-minutes."]}}